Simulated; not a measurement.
{"formula": "Fr2LiCeBr6", "space_group": "Fm-3m", "property": "relaxed structure and formation energy", "method": {"name": "r²SCAN+U (U = 1 eV on Ce)", "program": "dft", "known_error": "On oxides and halides of Ce and uranium in our tests, it missed measured formation enthalpies by 0.04 eV per atom on average."}, "notes": ["A learned potential took the relaxation's first steps, and DFT finished it. No distortion of lower symmetry was looked for, except any that an order of spins or orbitals brings, so the crystal may be unstable against one.", "The values with spin–orbit coupling rest on a further run, with no atom moved and the spins started along c. All the others leave it out.", "The hull is built from a list of measured and predicted phases of these elements, in the same method. Most of those were relaxed by a learned potential and then loosely by DFT, which in a few left the potential's cell as it was.", "The energies of the metals with a U, and of O₂, F₂ and Cl₂, each have a shift that is fitted to measured formation enthalpies.", "Our list of phases has no other structure of this formula, so none was compared.", "Nearly all the compounds of Fr from which the hull is built are copies of like elements' compounds, so a missing competing phase is likelier than usual.", "Francium has no stable isotope, so this crystal is radioactive.", "The electrons with a U may settle in several states, and this is the lowest that a search found in this cell. The moment on Ce is the spin alone, without the orbital moment, which opposes the spin and is usually larger.", "The formation energy isn't corrected for spin–orbit coupling.", "In our tests on UO₂, CeO₂ and CeF₃, the gap in r²SCAN+U was about 1 to 3 eV too narrow (against the measured gaps in Chen and Kaltsoyannis, J. Phys. Chem. C 126, 11426, 2022; Lukens et al., Chemical Science, 2023; and Itoh et al., Journal of Luminescence, 2009).", "r²SCAN+U can choose the wrong magnetic order, or give one to a crystal that really has none."], "caution": "Some of these results are doubtful; see the notes after them.", "values": {"formation_energy_eV_per_atom": -2.087, "energy_above_hull_meV_per_atom": 0, "band_gap_eV": 2.12, "gap_is_direct": true, "least_direct_gap_eV": 2.12, "density_g_per_cm3": 4.9, "volume_Å3_per_atom": 36.38, "magnetic_order": "ferromagnetic", "kind_of_order_is_decided_in_this_method": false, "net_moment_μB_per_formula_unit": 1.0, "band_gap_with_spin_orbit_eV": 2.05, "dimensions_of_bonding": 3, "is_polar": false, "nearest_neighbours_Å": {"Li–Br": 2.76, "Ce–Br": 2.9, "Fr–Br": 4.01}, "neighbours": {"Fr": "12 Br at 4.01 Å [FrBr₁₂ cuboctahedron]", "Li": "6 Br at 2.76 Å [LiBr₆ octahedron]", "Ce": "6 Br at 2.90 Å [CeBr₆ octahedron]", "Br": "1 Li at 2.76 Å, 1 Ce at 2.90 Å and 4 Fr at 4.01 Å"}, "lowest_mixture_of_other_formulas": [{"formula": "Fr2CeBr5", "space_group": "Pnma", "share_of_atoms": 0.8, "formation_energy_eV_per_atom": -2.159, "structure_is_by_analogy": true}, {"formula": "LiBr", "space_group": "P6_3mc", "share_of_atoms": 0.2, "formation_energy_eV_per_atom": -1.743, "structure_is_from": "the Materials Project"}], "energy_above_that_mixture_meV_per_atom": -12}, "structure": {"cell": {"a": 11.332}, "sites": [["Fr", "8c", 0.25, 0.25, 0.25], ["Li", "4a", 0, 0, 0], ["Ce", "4b", 0.5, 0.5, 0.5], ["Br", "24e", 0.244, 0, 0]], "relaxed_in": "r²SCAN+U (U = 1 eV on Ce)", "before_relaxation": {"source": "a guess, made by putting other elements into another crystal's structure, with its cell estimated from like compounds, by learned potentials and a fit to DFT's volumes", "space_group": "Fm-3m", "cell": {"a": 11.37}, "sites": [["Fr", "8c", 0.25, 0.25, 0.25], ["Li", "4a", 0, 0, 0], ["Ce", "4b", 0.5, 0.5, 0.5], ["Br", "24e", 0.2433, 0, 0]]}}, "notes_on_the_results": {"notes": ["Through its 6 Br, Li shares corners with 6 Ce. Through its 6 Br, Ce shares corners with 6 Li. That count leaves out Fr.", "The formation energy is relative to bcc Fr (a calculated form, as the solid has never been made), bcc Li, Ce's fitted energy and solid Br₂.", "The LiBr in the mixture lies 7 meV per atom below its usual form, which is in space group Fm-3m (COD 9008664).", "The relaxed crystal is itself among the listed phases, one built by analogy with a form of Cs₂LiCeBr₆.", "The magnetic order is undecided, since the lowest states are too close to rank with confidence. The spins lie 8.0 Å or more apart and hardly couple, so they would be paramagnetic at all but the lowest temperatures.", "Occupations of the f shells' natural orbitals, out of 1 for each spin, with U = 1 eV on Ce: Ce, majority 1.00, 0.03 × 3, 0.01 × 3 and minority 0.02 × 3, 0.01 × 3, 0.00.", "The band gap is direct, at L. Both edges of the gap belong to the majority spin. The valence bands are as high at W, to within 0.01 eV."]}, "run_times": {"relaxation_and_ground_state": ["The learned potential PET-MAD, first guess at the structure, which DFT may not use (10 atoms): 10 s on 4 vCPUs (Intel Xeon).", "r²SCAN+U single point, 9 runs: from 12 s (10 atoms, 3×3×3 k-mesh, light settings) to 68 s (20 atoms, 16 k-points, spin-polarised, light settings) on 4 vCPUs (Intel Xeon), summing to 4.1 min.", "r²SCAN+U search for the lowest filling of the orbitals, 2 runs (10 atoms, 2×2×2 k-mesh, spin-polarised, light settings): 17 s to 3.3 min each on 4 vCPUs (Intel Xeon).", "r²SCAN+U relaxation (10 atoms, 3×3×3 k-mesh, spin-polarised, 6 steps): 2.3 min on 4 vCPUs (Intel Xeon).", "r²SCAN+U relaxation, 3 runs (spin-polarised, 2 steps): from 16 s (10 atoms, 128 k-points) to 41 s (20 atoms, 64 k-points) on 16 vCPUs (AMD EPYC), summing to 76 s.", "r²SCAN+U single point with band energies, 2 runs (10 atoms, 128 k-points, spin-polarised): 12 s (bands at 31 k-points) and 13 s (bands at 22 k-points) on 16 vCPUs (AMD EPYC).", "r²SCAN+U single point with band energies (10 atoms, 16 k-points, bands at 12 k-points, spin-polarised): 39 s on 4 vCPUs (Intel Xeon).", "r²SCAN+U+SOC single point with band energies (10 atoms, 16 k-points, bands at 12 k-points): 40 s on 16 vCPUs (AMD EPYC).", "Together these used 81 vCPU-minutes."]}}